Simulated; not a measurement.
{"formula": "Y5ScP6", "space_group": "C2/m", "property": "optical response and colour of a metal", "method": {"name": "r²SCAN", "program": "dft", "known_error": "In our tests on 21 metals, its reflectance near 633 nm missed the measured one by 4 percentage points in the median, but by 19 to 28 in copper, TiN and AuAl₂, and in an earlier test by 38 in VN."}, "notes": ["The spectrum is that of independent particles, without local fields or spin–orbit coupling. The free electrons' damping isn't calculated, but taken as 0.1 eV. The transitions between bands are smeared by 0.1 eV, and their lifetimes, which would smooth peaks and dips, are left out.", "A reflectance is a flat surface's at normal incidence, and the colour is that of its mirror reflection in daylight. They and ε are means over polarisations. The film is free-standing and has that mean ε, and the sunlight is AM1.5G. The sphere is far smaller than the wavelength, and a value for a range is a mean over photon energy.", "The lowest plasmon is taken as the first energy at which ε₁ rises through zero with an ε₂ under 2, or under 5 if that zero is sharp. The strongest peak of energy loss can lie far higher. Over 8 eV ε₁ often grazes zero, so the plasmon can be many eV wide, and another zero could have counted. Its energy hasn't been tested against measurement."], "structure": {"cell": {"a": 6.891, "b": 11.938, "c": 6.892, "beta": 109.49}, "sites": [["Y", "2a", 0, 0, 0], ["Y", "4g", 0, 0.3322, 0], ["Y", "4h", 0, 0.1663, 0.5], ["Sc", "2d", 0, 0.5, 0.5], ["P", "4i", 0.2565, 0, 0.7455], ["P", "8j", 0.2444, 0.3372, 0.7449]], "relaxed_in": "r²SCAN", "starting_structure": "a calculated one from the Alexandria database"}, "values": {"unscreened_plasma_energy_of_free_electrons_eV": 1.88, "polarisation_of_plasmon_and_onset": "none, as they are those of the mean ε", "lowest_plasmon_eV": 16.52, "interband_onset_eV": null, "reflectance_percent": {"450 nm": 36, "550 nm": 36, "633 nm": 37, "650 nm": 38}, "permittivity_at_633_nm": {"ε1": 8.0, "ε2": 10}, "interband_ε2": {"0.5 eV": 0.6, "0.75 eV": 0.61, "1 eV": 7.3, "1.25 eV": 11, "1.5 eV": 13, "2 eV": 10, "3 eV": 9.6, "5 eV": 8.3}, "colour_CIELAB": {"L*": 67, "a*": 1, "b*": 1, "C*": 1}, "sunlight_absorbed_by_an_opaque_piece_percent": 62, "daylight_through_a_10_nm_film_percent": 40, "width_of_hyperbolic_range_eV": 0.0, "absorption_of_a_small_sphere_in_water_um2_per_um3": {"400 to 700 nm": 12, "700 to 1350 nm": 4.1}, "mean_interband_ε2_from_800_to_2500_nm": 6.6}, "ground_state": {"method": "r²SCAN", "program": "dft", "energy_above_hull_meV_per_atom": 17, "magnetic_order": "none"}, "notes_on_the_results": {"notes": ["The mean ε₁ first rises through zero at 0.48 eV, but with an ε₂ of 3.7 that is too damped to count as a plasmon. With such a loss a zero counts only if its width is under a fifth of its energy, and this one's width is 0.10 eV, which depends on the assumed damping. The lowest zero that is sharp, or has little loss, is the plasmon at 16.52 eV.", "Up to 8 eV, the mean ε₂ of the transitions between bands has a local peak of 13 at 1.6 eV. It is already over 1 at 0.3 eV, the lowest energy that is looked at, so no onset is given. But it falls under 1 higher up. Counting only energies below 5 eV, it stays there longest from 0.44 eV, and that stretch ends at 0.78 eV. A clear window, in which it stays under 1 just above the plasmon, is looked for only where the plasmon lies under 5 eV.", "The absorption of a small sphere of it in water has no strong, clear peak between 0.5 and 5 eV, but rises to 44 μm² per μm³ by 5 eV. The sphere's plasmon needs ε₁ near −3.5 and a small ε₂.", "From 6.32 eV to 6.38 eV, ε₁ is negative for one polarisation and positive for another. But to count as hyperbolic it has to be larger in size than ε₂ in both, and no such range is 0.05 eV wide. Within that stretch it comes nearest at 6.35 eV, where ε is −0.23 + 8.6i at 42° from a and 0.22 + 8.4i at 23° from c."]}, "run_times": {"this_property": ["r²SCAN single point with independent-particle optics (12 atoms, 294 k-points, 155 bands, k·p interpolation between the k-points): 47 s on 16 vCPUs (AMD EPYC)."]}}